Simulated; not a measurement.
{"formula": "TiNi4Cu", "space_group": "F-43m", "property": "orbital make-up of the electronic states", "method": {"name": "r²SCAN, with Löwdin's projections of the states", "program": "our DFT code", "known_error": "In our tests on 61 crystals, our DFT code and VASP agreed within 0.05 eV on a centre and 1 point on a share nine times in ten, but another choice of orbitals often changes a share by 10 to 60% of itself, and typically moves a centre by 0.1 eV, or by 0.3 for an early metal's d and 0.7 for a metal's p."}, "notes": ["Our DFT code projects the states on free atoms' orbitals, made orthogonal by Löwdin's method, and our own script averages over energy, so counts and shares are approximate.", "A shell's centre is the mean energy of the middle 80% of its filled states, over all its element's atoms, and its marks are the means around their 10% and 90% points. Its count includes its share of the bonds, so a formally empty shell has one too.", "Energies are from the Fermi level, and states are counted down to −12 eV, or −17 for Ti 3d. A shell may have gaps between its marks, so its centre is a mean and needn't be a level. Weight in a distant band can pull a mark far out, and the centre too.", "Densities of states are of both spins, and are converged to about 5%, except beside narrow peaks and in dips. Those at the Fermi level are averaged over about 0.1 eV, so beside a steep edge they take in its tail.", "The rest of the states lies in shells that aren't named, such as most elements' outer s, or in no orbital, as between the atoms. Most metals' empty p shells aren't projected on, so their neighbours' counts and shares take in part of that weight."], "structure": {"cell": {"a": 6.53}, "sites": [["Ti", "4a", 0, 0, 0], ["Ni", "16e", 0.6244, 0.6244, 0.6244], ["Cu", "4c", 0.25, 0.25, 0.25]], "relaxed_in": "r²SCAN", "starting_structure": "a calculated one from the Alexandria database"}, "values": {"filled_shells": {"Ti 3d": {"electrons_per_atom": 2.9, "centre_eV": -2.36, "lower_mark_eV": -4.7, "upper_mark_eV": -0.6}, "Ni 3d": {"electrons_per_atom": 8.9, "centre_eV": -2.21, "lower_mark_eV": -4.1, "upper_mark_eV": -0.7}, "Cu 3d": {"electrons_per_atom": 9.7, "centre_eV": -2.86, "lower_mark_eV": -4.1, "upper_mark_eV": -1.5}}, "states_at_the_fermi_level_per_eV_per_atom": 0.59, "mean_states_per_eV_per_atom_in_ranges_from_the_fermi_level": {"−1.5 to 0 eV": 1.69, "−0.3 to 0 eV": 0.68, "0 to 0.3 eV": 0.56, "0 to 1.5 eV": 0.81}, "shares_at_the_fermi_level_percent": {"Ni 3d": 77, "Ti 3d": 11, "Cu 3d": 2, "the rest": 10}, "states_at_the_fermi_level_per_eV_per_atom_of_its_element": {"Ti 3d": 0.41, "Ni 3d": 0.68, "Cu 3d": 0.06}}, "ground_state": {"method": "r²SCAN", "program": "our DFT code", "energy_above_hull_meV_per_atom": 79, "magnetic_order": "none"}, "notes_on_the_results": {"notes": ["Within 1.5 eV of the Fermi level the density of states, per eV and atom and averaged over about 0.1 eV, is highest (3.37) at −1.00 eV. It stays above half of that from −1.23 to −0.68 eV. Within 1.5 eV of the Fermi level it is lowest (0.50) at +1.20 eV."]}, "run_times": {"this_property": ["Our DFT code, r²SCAN single point with density of states (6 atoms, 10×10×10 k-mesh, 17×17×17 k-mesh for the density of states): 58 s on 4 vCPUs (Intel Xeon)."]}}